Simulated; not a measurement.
{"formula": "Sr2CaBiO6", "space_group": "C2/m", "property": "magnetocrystalline anisotropy and orbital moments", "method": {"name": "r²SCAN with spin–orbit coupling, by second variation with a local stand-in for r²SCAN's exchange–correlation kernel in the spins' response", "program": "dft", "known_error": "On 20 ferromagnetic metals in our tests, given their measured structures and orders, it had the measured easy direction for 15 and the anisotropy constant within a factor of two for 10, but another order can reverse its sign."}, "notes": ["These values belong to the calculated collinear order, which may well not be the real one, and another order would have others.", "The finest k-mesh has 2,016 points, with 92 empty bands and a smearing of 0.1 eV.", "An element's sites are numbered as they come in the structure.", "The remaining notes are on the crystal's structure and ground state.", "r²SCAN can give a metal moments that are too large, or that the real one lacks, and can choose the wrong order."], "caution": "The crystal's structure or ground state is in some doubt; see the notes after the results.", "values": {"anisotropy_constant_MJ_per_m3": null}, "structure": {"cell": {"a": 10.346, "b": 6.003, "c": 5.975, "beta": 124.58}, "sites": [["Sr", "4i", 0.2474, 0, 0.7234], ["Ca", "2a", 0, 0, 0], ["Bi", "2d", 0, 0.5, 0.5], ["O", "4i", 0.265, 0, 0.1573], ["O", "8j", 0.0616, 0.2585, 0.3261]], "relaxed_in": "r²SCAN", "starting_structure": "a calculated one from the Alexandria database"}, "ground_state": {"method": "r²SCAN", "program": "dft", "energy_above_hull_meV_per_atom": 93, "magnetic_order": "ferromagnetic"}, "notes_on_the_results": {"notes": ["None of the figures below is given as a value, since it is an oxide or a halide that comes out as a metal, which is often false and then spoils the anisotropy.", "Spin–orbit coupling is added to the collinear state by second variation. In r²SCAN the spin moments within atomic spheres are O1 0.24, O2 0.13 μB. The net spin moment gives μ₀M = 0.08 T.", "The easiest direction comes out as [1 0 0.83]. Spins along b cost 0.0079 meV per magnetic atom more, and along [0.07 0 1], the hardest, 0.0102. The barrier between the first two is K = 0.0166 MJ/m³, to within about 0.0048 from the k-points and their smearing.", "Orbital moments within atomic spheres, in second variation, with the spins along [1 0 0.83] and then along b, and positive where parallel to the atom's spin: O1 0.007 and 0.001; O2 0.000 and 0.002 μB.", "The remaining notes are on the crystal's structure and ground state.", "The crystal's carriers and moments are those of holes in its anions' p bands. A functional without exact exchange spreads such holes too far, and so can a hybrid on the same symmetric structure. A real crystal would probably trap them, on single anions or in bonds between two, and not be a magnetic metal."]}, "run_times": {"this_property": ["r²SCAN single point with force-theorem magnetic anisotropy, 2 runs (10 atoms, 252 k-points, spin-polarised): 62 s and 2.0 min (2,016-point k-mesh for the non-self-consistent bands) on 16 vCPUs (Intel Xeon).", "pymatgen, Ewald sums of magnetic dipoles: 1 s on 4 vCPUs (AMD EPYC).", "Together these used 49 vCPU-minutes."]}}